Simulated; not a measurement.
{"formula": "BiVO4", "space_group": "I4_1/amd", "property": "the volume at which its energy is least, and the bulk modulus", "method": {"name": "AFQMC on the volume, starting from the crystal as relaxed in r²SCAN", "program": "Our DFT code; VASP 6.6.1", "in_general": "Auxiliary-field quantum Monte Carlo (AFQMC), without a constraint, in a supercell of up to 168 electrons, carried to the infinite crystal by Hartree–Fock and the random-phase approximation (RPA). It takes three volumes, without vibrations. For twelve simple crystals its volumes lay 0.9% above the measurements in Goldzak et al. (2022) on average, and r²SCAN's 1.2%. Its bulk moduli missed by 2% (at most 8%), and r²SCAN's by 3%. Our DFT code does the random walk, with harder atomic datasets than a ground state's, at their own cutoff. VASP gives Hartree–Fock and the RPA. Our own scripts choose the supercells, extrapolate in the basis and the k-mesh, and add the parts."}, "notes": ["Our DFT code calculated the energy by auxiliary-field quantum Monte Carlo (AFQMC) at 12.95, 14.32 and 15.82 Å³ per atom, in a supercell of 12 atoms at one k-point, with a basis made from PBEsol's orbitals. VASP carried it to the infinite crystal by the random-phase approximation (RPA) on Hartree–Fock orbitals. The cell's shape changes as it does under a slight pressure in r²SCAN. At each volume, r²SCAN relaxed the atoms."], "values": {"volume_by_AFQMC_in_Å³_per_atom": null, "correction_by_AFQMC_to_the_volume_in_%": null, "bulk_modulus_by_AFQMC_in_GPa": null}, "structure": {"origin_choice": 2, "cell": {"a": 7.303, "c": 6.441}, "sites": [["Bi", "4a", 0, 0.75, 0.125], ["V", "4b", 0, 0.25, 0.375], ["O", "16h", 0, 0.0689, 0.2059]], "relaxed_in": "r²SCAN", "starting_structure": "a measured one from the Crystallography Open Database"}, "notes_on_the_results": {"notes": ["Volume by AFQMC: no value, since the walk, which has no constraint, lost its mean phase in this supercell, so that its energy may be off by more than its error. The three energies give 14.3 ± 0.2 Å³ per atom and a bulk modulus of 128 ± 13 GPa, which are too unsure to count as values.", "From the smallest volume to the largest, AFQMC's energy changes by −9 meV per atom, and r²SCAN's by −15. Of AFQMC's, Hartree–Fock gives −35, the RPA's correlation 74 and the walk −47. The walks' noise in that change is 3 meV per atom."]}, "run_times": {"this_calculation": ["Our DFT code, PBEsol ground state (12 atoms, 3×3×3 k-mesh): 3 s on 4 vCPUs (AMD EPYC).", "Our DFT code, r²SCAN relaxation in a fixed cell, 5 runs (12 atoms, 6×6×6 k-mesh): from 9 s (4 steps) to 24 s (3 steps) on 16 vCPUs, summing to 66 s.", "Our DFT code, free-projection AFQMC energy with its PBEsol orbitals, 3 runs (12 atoms, 1 k-point, 68 correlated electrons, 221 orbitals): from 9.7 min (statistical error of 2.8 meV per atom) to 12 min (statistical error of 2.4 meV per atom) on 32 vCPUs (AMD EPYC), summing to 31 min."]}}